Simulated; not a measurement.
{"formula": "VMn3Pd12", "space_group": "P4/mmm", "property": "plasma frequency and Fermi velocity", "method": {"name": "r²SCAN", "program": "The DFT code and BoltzTraP2 26.3.1", "known_error": "In our tests on 28 metals, its plasma frequencies missed the measured ones by 13% in the median and were mostly too high, most of all in the magnets Fe and FeSn, at 1.7 and 2.6 times the measured."}, "notes": ["BoltzTraP2 interpolated the bands from 3900 irreducible k-points. The sums over the Fermi surface are at 300 K, without spin–orbit coupling. The plasma frequency is Drude's, unscreened. All electrons are taken to have one mean free path λ, which isn't calculated. Correlations that make electrons heavier are left out.", "These are the figures of the magnetic order that is given, and can change much with that order.", "The remaining notes are on the crystal's structure and ground state.", "r²SCAN can give a metal moments that are too large, or that the real one lacks, and can choose the wrong order."], "values": {"plasma_frequency_eV": 4.02, "rms_fermi_velocity_1e5_m_per_s": 3.36, "resistivity_times_mean_free_path_1e-16_ohm_m2": 12.5, "lowest_plasma_frequency_eV": 3.26, "highest_plasma_frequency_eV": 4.35, "resistivity_times_mean_free_path_along_best_axis_1e-16_ohm_m2": 10.5, "resistivity_times_mean_free_path_along_worst_axis_1e-16_ohm_m2": 20.2, "spin_polarisation_of_current_percent": 18}, "structure": {"cell": {"a": 3.883, "c": 15.654}, "sites": [["V", "1a", 0, 0, 0], ["Mn", "1b", 0, 0, 0.5], ["Mn", "2g", 0, 0, 0.251], ["Pd", "1c", 0.5, 0.5, 0], ["Pd", "1d", 0.5, 0.5, 0.5], ["Pd", "2h", 0.5, 0.5, 0.248], ["Pd", "4i", 0, 0.5, 0.1214], ["Pd", "4i", 0, 0.5, 0.3746]], "relaxed_in": "r²SCAN", "starting_structure": "a calculated one from the Alexandria database"}, "ground_state": {"method": "r²SCAN", "program": "dft", "energy_above_hull_meV_per_atom": 5, "magnetic_order": "ferrimagnetic"}, "notes_on_the_results": {"notes": ["The plasma frequency is 4.35 eV in the ab plane and 3.26 along c, with a root mean square of 4.02.", "The resistivity times λ is 10.5 × 10⁻¹⁶ Ω m² in the ab plane and 20.2 along c, with a harmonic mean of 12.5.", "The mean plasma frequency is 3.08 eV for the majority spin and 2.57 eV for the minority spin, which add in squares. In these sums the two spins have 0.24 and 0.57 states per eV and atom, with root-mean-square velocities of 4.70 and 2.57 × 10⁵ m/s. With one relaxation time, the current's spin polarisation is 18%, in favour of the majority spin."]}, "run_times": {"this_property": ["r²SCAN single point with band energies, 37 runs (16 atoms, 864 k-points, spin-polarised): from 53 s (bands at 98 k-points) to 4.0 min (bands at 160 k-points) on 16 vCPUs, summing to 59 min.", "BoltzTraP2, band interpolation and Boltzmann transport, 5 runs (16 atoms): from 7 s (25 bands, 44 irreducible k-points) to 40 s (26 bands, 1,467 irreducible k-points) on 4 vCPUs (AMD EPYC), summing to 86 s.", "BoltzTraP2, band interpolation and Boltzmann transport (16 atoms, 26 bands, 3,900 irreducible k-points): 2.1 min on 32 vCPUs (AMD EPYC).", "Together these used 17 vCPU-hours."]}}